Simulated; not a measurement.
{"formula": "Mg3Bi2", "space_group": "P-3m1", "property": "relaxed structure and formation energy", "method": {"name": "r²SCAN+rVV10", "program": "dft", "known_error": "On compounds with a large volume per atom in our tests, it missed measured formation enthalpies by 0.06 eV per atom and volumes by 1.7% on average."}, "notes": ["A learned potential took the relaxation's first steps, and DFT finished it. No distortion of lower symmetry was looked for, except any that an order of spins or orbitals brings, so the crystal may be unstable against one.", "The values with spin–orbit coupling rest on a further run, with no atom moved. All the others leave it out. In our tests on four compounds of Pb, formation energies lay 0.12 eV per atom below measured enthalpies on average without the coupling, and 0.03 below with it.", "The hull is built from a list of measured and predicted phases of these elements, in the same method. Most of those were relaxed by a learned potential and then loosely by DFT, which in a few left the potential's cell as it was.", "Without spin–orbit coupling, which lowers free atoms of Tl, Pb, Bi and Po, the cohesive energy is too high.", "A label such as Mg1 counts that element's sites, in the structure's order.", "The formation energy is relative to hcp Mg and rhombohedral Bi.", "Without spin–orbit coupling, the gap in r²SCAN+rVV10 of a compound of Pb, Bi or Po can be far wider than the real one, as it is in PbTe and Bi₂Te₃.", "With spin–orbit coupling a gap in r²SCAN+rVV10 is usually too narrow, so it needn't be nearer the real one than the gap without."], "caution": "Some of these results are doubtful; see the notes after them.", "values": {"formation_energy_eV_per_atom": -0.311, "energy_above_hull_meV_per_atom": 0, "cohesive_energy_eV_per_atom": 2.42, "band_gap_eV": 0.26, "gap_is_direct": false, "least_direct_gap_eV": 0.45, "density_g_per_cm3": 5.91, "volume_Å3_per_atom": 27.58, "magnetic_order": "none", "formation_energy_with_spin_orbit_eV_per_atom": -0.283, "band_gap_with_spin_orbit_eV": 0.0, "dimensions_of_bonding": 3, "is_polar": false, "nearest_neighbours_Å": {"Mg–Bi": 2.9}, "neighbours": {"Mg1": "6 Bi at 3.15 Å [octahedron, angles 85 to 95°]", "Mg2": "4 Bi (3 at 2.90 and 1 at 2.99 Å) and 3 Mg at 3.29 Å", "Bi": "7 Mg (3 at 2.90, 1 at 2.99 and 3 at 3.15 Å)"}, "lowest_mixture_of_other_formulas": [{"formula": "Mg5Bi3", "space_group": "Pnma", "share_of_atoms": 0.96, "formation_energy_eV_per_atom": -0.245, "structure_is_by_analogy": true}, {"formula": "Bi", "share_of_atoms": 0.04}], "energy_above_that_mixture_meV_per_atom": -75}, "measured": ["The measured enthalpy of formation is −0.32 eV per atom, at 298 K, taken here to be of the form with space group P-3m1 (quoted by Stevanović et al., Physical Review B, 2012).", "The measured bulk modulus is 37 GPa, at room temperature, by high-pressure x-ray diffraction, on a powder (Peng, thesis, 2021).", "The measured isotropic shear modulus is 13.4 GPa (quoted by Agne et al., Materials Today Physics, 2018).", "The measured isotropic Young's modulus is 36 GPa, by resonant ultrasound spectroscopy (quoted by Hung, arXiv:2310.14639, 2023).", "The measured longitudinal speed of sound is 3.12 km/s (quoted by Xin et al., arXiv:2003.13313, 2020).", "The measured transverse speed of sound is 1.52 km/s (quoted by Xin et al., arXiv:2003.13313, 2020).", "The measured Debye temperature is 175 K, from the low-temperature heat capacity, on a single crystal (Xin et al., arXiv:2003.13313, 2020).", "The measured resistivity is 2000 μΩ cm, in the basal plane, at 300 K, by the four-probe method, on a single crystal (Goto et al., 2025).", "A measured enthalpy of formation is usually for about 298 K, and from the elements in their standard states. It includes zero-point motion and the heat that the compound and its elements take up from 0 K, which a calculated formation energy leaves out.", "Measured on Mg3Bi2 (amorphous): band gap 0.15 eV (film).", "Measured: density 5.95 g/cm³.", "Measured: density 5.945 g/cm³ (298 K).", "Measured: formation enthalpy -126.8 kJ/mol.", "Measured: formation enthalpy -36.5 kcal/mol.", "Measured: formation enthalpy -150 kJ/mol, or -0.32 eV/atom (298 K, thermochemical tables).", "Measured on Mg3Bi2 (amorphous): optical gap 0.26 eV (film, 85 K, as deposited, unannealed, optical absorption).", "Measured on Mg3Bi2 (amorphous): optical gap 0.42 eV (film, annealed at 200 K, 40.4 at.% Bi, optical absorption)."], "structure": {"cell": {"a": 4.647, "c": 7.373}, "sites": [["Mg", "1a", 0, 0, 0], ["Mg", "2d", "1/3", "2/3", 0.3711], ["Bi", "2d", "1/3", "2/3", 0.7773]], "relaxed_in": "r²SCAN+rVV10", "before_relaxation": {"source": "a calculated one from the Materials Project", "space_group": "P-3m1", "cell": {"a": 4.676, "c": 7.407}, "sites": [["Mg", "1a", 0, 0, 0], ["Mg", "2d", "1/3", "2/3", 0.37], ["Bi", "2d", "1/3", "2/3", 0.777]]}}, "notes_on_the_results": {"notes": ["With a gap as narrow as this crystal's, r²SCAN+rVV10 can put the wrong valley lowest, as it does in Ge.", "Another structure of this formula, one from the Materials Project in space group Ia-3, lies 8 meV per atom above the crystal.", "The relaxed crystal is itself among the listed phases, one from the Materials Project, and the Materials Project or the COD lists a sample in its space group.", "No moments survive from a start with parallel spins.", "The band gap is indirect, from Γ to a point near k = (0.43, 0, 0.33). The least direct gap lies at Γ. Here k is in the reciprocal axes of the conventional cell.", "With spin–orbit coupling it has no gap, as the valence and conduction bands overlap by at least 0.21 eV."]}, "run_times": {"relaxation_and_ground_state": ["r²SCAN+rVV10 single point, 5 runs (5 atoms): from 3 s (108 k-points, light settings) to 11 s (108 k-points, spin-polarised, light settings) on 4 vCPUs (AMD EPYC), summing to 29 s.", "r²SCAN+rVV10 relaxation (5 atoms, 196 k-points, 5 steps): 31 s on 4 vCPUs (AMD EPYC).", "r²SCAN+rVV10 single point with band energies, 4 runs (5 atoms, 240 k-points): from 4 s (bands at 4 k-points) to 10 s (bands at 31 k-points) on 4 vCPUs (AMD EPYC), summing to 25 s.", "r²SCAN+rVV10+SOC single point with band energies (5 atoms, 108 k-points, bands at 9 k-points): 15 s on 4 vCPUs (AMD EPYC).", "Together these used 6.7 vCPU-minutes."]}}